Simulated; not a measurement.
{"material": "amorphous Si₅₂H₂₈N₂₀ at 2.289 g/cm³", "family": "covalent amorphous films", "design": {"base": "Si", "second": "N", "second_percent": 20, "third": "H", "third_percent": 28, "fourth": null, "fourth_percent": 0, "packing": 96}, "nominal_atomic_percent": {"H": 28.0, "N": 20.0, "Si": 52.0}, "method": "One cell of this glass, which learned potentials quenched from the melt and DFT then relaxed. One cell's values scatter about the glass's. Springs hindered gas molecules from forming while it was hot, and where there is Si they also hinder any O from bonding to C or H. The density is an input. So fast a quench leaves far more dangling bonds than a real film has, and the composition may really crystallise or unmix. VASP then calculated the cells in r²SCAN+rVV10 at one k-point, without spin. A cell counts as relaxed if no force is over 0.15 eV/Å. A learned potential proposes how the ions follow a strain or a field, and directions in which it slides are pinned. That can leave one cell's modulus a fifth too high. The moduli are Voigt's averages, an upper bound. Neighbours are counted within 0.4 Å of the sum of their covalent radii but not across four-membered rings, and their means are over the atoms other than hydrogen. The mean bond length averages each kind of bond's median, and leaves out bonds to hydrogen. The formation energy is from the elements' crystals and molecules, whose runs had their own cutoff and k-meshes, with no correction. The electrons' responses are plain r²SCAN's. The spectrum is of independent electrons on a finer mesh, with the empty bands raised by HSE06's shift. The index is at 633 nm, from ε∞ in a finite field, with that spectrum's dispersion. A defect's absorption can pull a cell's index below √ε∞.", "check_against_measurements": {"summary": "Against measurements on deposited films, at their measured densities, this method's mean error, and its root-mean-square error in a change, were: Young's modulus 15% high and 31% (9 cases, and 4 with no value); index 31% high and 76% (10 cases, and 7 with no value); dielectric constant κ 4% low and 23% (13 cases, and 1 with no value). Over amorphous materials of all sorts, they were 1% high and 2% for 50 bond lengths, and 1% high and 13% for 53 coordination numbers. The index did no better than predicting no change. No formation energy or thermal conductivity was compared.", "properties": {"Young's modulus": {"bar": "missed, with an error in a change of 31%, against a bar of 22% and 143% for predicting no change", "least_change_taken_as_resolved": "37%"}, "dielectric constant κ": {"bar": "missed, with an error in a change of 23%, against a bar of 15% and 40% for predicting no change", "least_change_taken_as_resolved": "27%"}, "mean bond length": {"bar": "missed, with an error in a change of 2.7% among films, against a bar of 2% and 22% for predicting no change", "least_change_taken_as_resolved": "4%"}, "mean coordination number": {"bar": "missed, with an error in a change of 13% (15% among films), against a bar of 10% and 69% for predicting no change", "least_change_taken_as_resolved": "17%"}}, "failed": {"refractive index": "an error in a change of 76%, against a bar of 3.5% and 18% for predicting no change"}}, "atoms_in_the_cell": {"H": 35, "N": 25, "Si": 65}, "density_g_per_cm3": 2.289, "youngs_modulus_gpa": 106.409, "mean_coordination": 3.711, "mean_bond_length_angstrom": 2.047, "formation_energy_ev_per_atom": -0.249, "pressure_gpa": 1.916, "bulk_modulus_gpa": 73.078, "shear_modulus_gpa": 42.316, "hse06_gap_between_levels_at_gamma_ev": 0.414, "failures": ["It gave no response to a field. Its gap in r²SCAN is under 0.25 eV, which is too narrow for a finite field."], "structure_from_the_learned_potential": {"cubic_cell_side_angstrom": 11.706, "positions_angstrom": {"H": [[10.674, 9.035, 4.916], [4.731, 2.645, 1.463], [10.607, 9.817, 2.57], [10.997, 4.9, 10.155], [3.88, 0.901, 11.08], [1.959, 4.47, 9.02], [1.745, 3.858, 1.805], [8.347, 1.955, 5.505], [10.436, 1.779, 0.602], [2.5, 2.334, 9.049], [8.903, 6.396, 4.8], [0.637, 7.801, 3.873], [7.936, 1.266, 1.359], [4.846, 8.248, 7.211], [1.593, 9.991, 2.223], [0.036, 2.598, 10.023], [4.203, 3.169, 5.602], [3.005, 8.017, 1.249], [10.475, 7.417, 11.14], [10.029, 5.621, 3.601], [11.498, 3.704, 0.409], [5.901, 7.32, 10.108], [7.052, 5.847, 3.482], [10.482, 7.519, 3.136], [1.389, 8.923, 5.805], [0.345, 1.993, 7.569], [2.101, 2.367, 0.425], [9.863, 0.392, 10.672], [3.995, 4.016, 7.76], [10.964, 10.577, 0.369], [11.32, 5.41, 1.589], [0.768, 6.243, 11.69], [0.011, 4.353, 8.087], [9.869, 0.866, 2.638], [9.157, 10.929, 1.118]], "N": [[2.053, 9.059, 8.364], [2.922, 11.531, 8.985], [0.656, 1.135, 2.267], [2.516, 1.352, 6.546], [1.04, 8.807, 11.386], [10.704, 3.224, 3.042], [11.51, 10.46, 9.559], [3.461, 10.487, 6.469], [2.179, 2.576, 4.072], [4.753, 1.7, 7.915], [11.41, 1.428, 5.047], [9.852, 6.007, 7.872], [10.791, 4.088, 5.775], [3.15, 7.396, 10.429], [0.689, 11.103, 6.928], [1.523, 11.674, 11.507], [1.973, 4.195, 6.339], [3.187, 6.408, 7.883], [10.919, 8.7, 7.498], [8.674, 2.43, 4.667], [0.616, 6.954, 9.145], [0.889, 5.059, 3.891], [1.822, 11.473, 4.376], [3.653, 10.024, 11.423], [0.413, 6.517, 6.267]], "Si": [[5.362, 6.551, 1.337], [2.126, 11.438, 6.037], [7.524, 11.12, 3.99], [8.896, 2.795, 8.242], [2.771, 2.807, 5.669], [8.155, 6.206, 8.328], [1.302, 7.597, 5.173], [1.959, 1.053, 1.097], [4.483, 6.863, 6.795], [4.22, 5.357, 3.185], [6.577, 10.997, 10.807], [9.868, 11.049, 9.609], [7.097, 8.149, 9.156], [6.553, 10.871, 6.956], [10.891, 3.556, 10.767], [0.398, 10.407, 11.175], [2.176, 4.089, 3.194], [5.709, 8.684, 2.143], [10.354, 2.79, 4.709], [0.594, 4.932, 5.599], [5.736, 2.698, 8.925], [2.629, 10.514, 3.163], [6.249, 4.872, 4.285], [6.598, 5.776, 6.524], [5.196, 4.354, 10.428], [3.435, 10.099, 8.15], [10.375, 4.345, 7.462], [5.856, 1.398, 6.585], [3.5, 6.98, 4.707], [0.286, 7.324, 10.816], [10.89, 1.915, 1.98], [1.062, 1.239, 3.947], [7.931, 3.704, 1.513], [8.618, 10.948, 6.05], [9.743, 8.616, 2.51], [8.999, 7.894, 0.48], [7.279, 2.864, 3.669], [4.064, 0.367, 2.188], [7.607, 8.825, 3.514], [5.864, 3.104, 0.594], [8.08, 7.459, 5.436], [6.984, 3.429, 7.152], [3.124, 1.334, 8.175], [7.492, 5.031, 10.291], [2.285, 7.444, 8.908], [2.73, 4.751, 7.798], [5.685, 9.953, 8.863], [5.039, 10.462, 0.749], [11.476, 0.888, 6.767], [8.352, 9.476, 10.576], [11.268, 7.024, 7.722], [6.777, 1.602, 10.717], [4.196, 8.974, 3.841], [8.554, 0.145, 2.096], [8.638, 3.034, 10.61], [4.61, 6.543, 10.826], [5.598, 0.881, 4.12], [9.82, 8.978, 6.14], [4.875, 10.458, 5.452], [3.025, 11.471, 10.688], [2.732, 8.587, 11.631], [11.132, 4.92, 2.953], [7.614, 5.977, 0.753], [9.42, 0.616, 7.679], [0.453, 9.823, 8.081]]}}, "structure_relaxed_by_dft": {"cubic_cell_side_angstrom": 11.706, "positions_angstrom": {"H": [[10.766, 9.148, 4.923], [4.699, 2.691, 1.498], [10.598, 9.884, 2.635], [11.544, 4.538, 10.364], [3.916, 0.902, 11.054], [1.915, 4.481, 9.013], [1.793, 3.868, 1.76], [8.343, 1.879, 5.458], [10.179, 1.514, 0.687], [2.494, 2.335, 9.034], [8.921, 6.398, 4.755], [0.663, 7.813, 3.846], [7.969, 1.281, 1.452], [4.88, 8.228, 7.19], [1.544, 9.96, 2.229], [0.038, 2.114, 10.28], [4.239, 3.166, 5.583], [2.942, 8.016, 1.258], [10.427, 7.607, 10.761], [10.048, 5.673, 3.543], [11.54, 3.246, 0.634], [5.85, 7.346, 10.141], [7.006, 6.091, 3.468], [10.533, 7.523, 3.097], [1.434, 8.894, 5.806], [0.363, 2.017, 7.548], [2.154, 2.384, 0.365], [9.825, 0.434, 10.648], [3.977, 3.992, 7.81], [10.963, 10.629, 0.372], [11.342, 5.315, 1.518], [0.584, 6.326, 11.68], [0.011, 4.373, 8.074], [9.954, 0.851, 2.799], [9.176, 10.968, 1.228]], "N": [[2.036, 9.055, 8.353], [2.942, 11.52, 8.966], [0.668, 1.208, 2.213], [2.519, 1.354, 6.527], [1.031, 8.832, 11.316], [10.684, 3.229, 3.024], [11.512, 10.501, 9.54], [3.438, 10.472, 6.45], [2.189, 2.578, 4.055], [4.757, 1.696, 7.903], [11.405, 1.438, 5.032], [9.847, 6.013, 7.851], [10.796, 4.09, 5.755], [3.126, 7.387, 10.415], [0.692, 11.118, 6.913], [1.548, 11.682, 11.494], [1.99, 4.192, 6.321], [3.192, 6.4, 7.864], [10.931, 8.702, 7.485], [8.657, 2.455, 4.679], [0.624, 6.934, 9.106], [0.893, 5.035, 3.859], [1.803, 11.482, 4.344], [3.659, 10.002, 11.404], [0.41, 6.514, 6.237]], "Si": [[5.269, 6.535, 1.324], [2.128, 11.442, 6.005], [7.517, 11.162, 4.05], [8.921, 2.818, 8.315], [2.802, 2.804, 5.646], [8.147, 6.231, 8.296], [1.315, 7.583, 5.153], [1.994, 1.082, 1.069], [4.508, 6.843, 6.785], [4.232, 5.34, 3.189], [6.537, 11.05, 10.757], [9.868, 11.081, 9.594], [7.136, 8.176, 9.156], [6.493, 10.788, 6.936], [10.993, 3.254, 10.864], [0.396, 10.435, 11.169], [2.202, 4.086, 3.166], [5.72, 8.67, 2.122], [10.336, 2.791, 4.69], [0.606, 4.925, 5.572], [5.744, 2.695, 8.927], [2.603, 10.487, 3.14], [6.322, 4.977, 4.221], [6.599, 5.686, 6.519], [5.288, 4.376, 10.43], [3.412, 10.081, 8.115], [10.372, 4.344, 7.443], [5.874, 1.376, 6.564], [3.509, 6.954, 4.706], [0.188, 7.393, 10.741], [10.93, 2.03, 1.842], [1.05, 1.257, 3.913], [7.892, 3.79, 1.563], [8.584, 10.911, 6.111], [9.766, 8.656, 2.566], [8.552, 8.16, 0.728], [7.273, 2.938, 3.668], [4.038, 0.352, 2.175], [7.592, 8.864, 3.537], [5.847, 3.138, 0.647], [8.109, 7.472, 5.403], [7.014, 3.383, 7.162], [3.128, 1.328, 8.16], [7.562, 5.129, 10.352], [2.273, 7.432, 8.885], [2.715, 4.743, 7.803], [5.642, 9.919, 8.867], [5.036, 10.473, 0.743], [11.488, 0.905, 6.752], [8.336, 9.562, 10.588], [11.276, 7.022, 7.7], [6.798, 1.654, 10.752], [4.178, 8.941, 3.83], [8.671, 0.233, 2.222], [8.68, 3.099, 10.725], [4.574, 6.539, 10.815], [5.491, 0.764, 4.197], [9.865, 8.984, 6.102], [4.839, 10.465, 5.38], [3.047, 11.465, 10.671], [2.704, 8.582, 11.618], [11.136, 4.917, 2.92], [7.518, 6.05, 0.83], [9.42, 0.649, 7.668], [0.453, 9.839, 8.066]]}}, "run_times": ["melt and quenches on learned NEPs in LAMMPS, and an anneal on PET-MAD-S 1.6, 6 runs (125 atoms): 6,301 to 6,660 s each on 4 vCPUs (AMD EPYC).", "r²SCAN+rVV10 relaxation in VASP, 6 runs (125 atoms): 555 to 1,931 s each on 16 vCPUs (AMD EPYC).", "r²SCAN response to a field in VASP, 3 runs (125 atoms): 1,398 to 2,364 s each on 16 vCPUs (AMD EPYC).", "r²SCAN+rVV10 force constants in VASP, 3 runs (125 atoms): 870 to 1,096 s each on 16 vCPUs (AMD EPYC).", "r²SCAN+rVV10 elastic constants in VASP, 6 runs (125 atoms): 868 to 1,870 s each on 16 vCPUs (AMD EPYC, Intel Xeon).", "HSE06 levels in VASP, 4 runs (125 atoms): 96 to 152 s each on 16 vCPUs (AMD EPYC, Intel Xeon).", "r²SCAN optical spectrum in VASP, 4 runs (125 atoms): 371 to 489 s each on 16 vCPUs (AMD EPYC, Intel Xeon).", "r²SCAN response to a field in VASP, with no result: 135 s on 16 vCPUs (AMD EPYC)."]}